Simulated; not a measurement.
{"step": "CH3CCH2* → CH2CCH2* + H*", "face": "HfN(100)", "about": "Part of a network of reactions for the thermal atomic layer deposition of HfN on itself. The slab was cut from the crystal at rev-vdW-DF2's lattice (a = 4.529 Å), and is 6.9 Å thick, with its lowest 50% of atoms held and Hf and N outermost. In rev-vdW-DF2 it had the lowest surface energy of 6 endings with the film's own formula, of 6 low-index faces that aren't polar, each in its smallest cell. In rev-vdW-DF2's tests of this slab with Cl, CO and an adatom, a finer k-mesh than the energies' moved an energy of adsorption by up to 0.02 eV (1.1%), a wider cell (where the site was the same) by 0.01 eV (0.6%), and more held layers by 0.07 eV (3.0%), where the percentages are of those energies' mean size. Its low work function can bring the program's warning of density in the vacuum, but 7.5 Å more vacuum moved the energies of NH₃, NH₂ and Br by at most 0.001 eV (0.1% of their binding). Vibrations are taken on a rigid slab, so by the reduced mass the stretch of a bond to one of its N, other than H's, can be a quarter or more too low.", "method": "Plane-wave PAW DFT in our DFT code. rev-vdW-DF2 made the structures and vibrations, from starts that learned potentials proposed, and r²SCAN+rVV10, optB88-vdW and RPBE are single points on those structures. optB88-vdW is close kin to rev-vdW-DF2, so their agreement shows little, and RPBE has no dispersion, so it binds large fragments too weakly. A star marks what is adsorbed. Each fragment is alone in its cell on a clean face, where a film that grows is crowded and rough. Energies are electronic, with no zero-point energy unless they say so. The slab is Hf40N40, with its lowest 40 atoms held, in a cell of 1.03 nm² by 25 Å, with a dipole correction. Its k-mesh is 2×2 shifted for structures and 3×3 for energies, which are extrapolated from a Gaussian smearing of 0.2 eV. Each energy had a search for lower electronic states. rev-vdW-DF2's also tested for a magnet, and the other methods have spin only where it found one. Wavenumbers are with the slab held still, so by the reduced mass the stretch of a bond to one of its atoms is too low, by up to about half where that atom is much the lighter. Reactants and products are each at their lowest found, and apart, from runs that aren't among those timed here. Atoms count as bonded within 1.22 times the sum of their covalent radii plus 0.1 Å, and hollows of different stacking aren't told apart.", "search": "The learned potential PET-MAD began 18 scans and 40 guesses with the bonds half made, and refined the lowest, which it also tried at 24 other places. Another learned potential climbed from 32 copies of the lowest tops. DFT tried 3 of the lowest paths, and a lower one may exist. Moves between sites and conformers are taken to be faster than the step. One calculator jumped between all these structures, which is the likely cause of any warning on its trajectory's energy.", "known_errors": ["Against 15 barriers of small molecules on Ru, Rh, Ir and NiAl, derived from measurements (three are those of functionals that match molecular beams, one of them RPBE), the mean absolute error was 0.41 eV (46% of the mean size) in rev-vdW-DF2, 0.50 (55%) in r²SCAN+rVV10, 0.35 (39%) in optB88-vdW and 0.16 (18%) in RPBE. On average rev-vdW-DF2 put the 7 from the gas 0.56 eV (77%) too low, the 5 splittings on the surface 0.29 eV (31%) too low and the 3 recombinations 0.28 eV (22%) too high. In rev-vdW-DF2, 29 differences between them of over 0.2 eV (0.87 on average) were 58% off, and 86% had the right sign. So rev-vdW-DF2 missed our pass mark (0.2 eV and 25%, with differences under 50% off and 85% right in sign). RPBE met it. Trends between faces are barely tested. No measured case had a halogen, a precursor or a large ligand, or was on Mo or a silicide.", "A random 162 steps were searched again on PET-MAD alone, about three times as hard and from another seed. In rev-vdW-DF2 its top was over 0.1 eV lower (about 14% of a typical barrier) in 24, and that much higher in 11. Only 10 of the lower ones were converged saddles that lead to the products, and those were at most 0.5 eV lower.", "As a test of the program alone, VASP made r²SCAN+rVV10 single points on the same structures for 1099 steps of smaller fragments without spin. Its barriers differed from our DFT code's by a mean 0.004 eV (0.6% of their mean size), and by at most 0.03."], "outcome": "The top is a saddle that was converged on DFT's forces, with a negative curvature along its mode. DFT relaxations from its two sides gave the structures before and after it. Those could stop at 0.05 eV/Å, so either may be a shelf and no true minimum.", "top_above_the_reactants_eV": {"rev-vdW-DF2": 0.89, "r²SCAN+rVV10": 0.77, "optB88-vdW": 0.85, "RPBE": 1.0, "range": "0.23 eV, 26% of their mean size (0.12 eV without RPBE)"}, "reaction_energy_eV": {"rev-vdW-DF2": -0.08, "r²SCAN+rVV10": -0.39, "optB88-vdW": -0.22, "RPBE": -0.12, "range": "0.31 eV, 153% of their mean size (0.31 eV without RPBE)", "signs": "agree"}, "rates": {"about": "By transition-state theory, at kT/h over the highest in free energy of the top and the two sides, with no tunnelling, diffusion or count of equivalent paths. Where two fragments meet, a constant is per site, and is to be multiplied by both coverages. The adsorbate's atoms vibrate harmonically on a rigid slab, with imaginary modes and those under 50 cm⁻¹ raised to that, which understates the entropy of what is loosely bound.", "°C": [200, 300, 400], "forward": {"rev-vdW-DF2_zero_point_change_to_the_top_eV": -0.16, "rev-vdW-DF2_prefactor_over_the_top_at_300_°C_per_s": "6.2e+11", "log10_rate_constant_per_s": {"rev-vdW-DF2": [4.1, 5.5, 6.4], "r²SCAN+rVV10": [5.3, 6.4, 7.3], "optB88-vdW": [4.4, 5.7, 6.7], "RPBE": [2.8, 4.4, 5.5], "range": [2.5, 2.0, 1.8], "range_without_RPBE": [1.2, 0.9, 0.9]}}, "backward": {"rev-vdW-DF2_zero_point_change_to_the_top_eV": 0.01, "rev-vdW-DF2_prefactor_over_the_top_at_300_°C_per_s": "5.3e+12", "log10_rate_constant_per_s": {"rev-vdW-DF2": [2.3, 4.2, 5.4], "r²SCAN+rVV10": [0.3, 2.4, 4.0], "optB88-vdW": [1.2, 3.2, 4.6], "RPBE": [0.7, 2.8, 4.3], "range": [2.0, 1.8, 1.4], "range_without_RPBE": [2.0, 1.8, 1.4]}}}, "in_rev-vdW-DF2": {"apart": {"CH3CCH2*": "C to 1 Hf (×2)", "CH2CCH2*": "C to 1 Hf (×3)", "H*": "H to 1 Hf"}, "along_the_path": {"before": {"eV_against_the_top_on_the_structures_mesh": -0.89, "parting_C5–H8_Å": 1.11, "bonded": "C to 1 Hf (×2)"}, "top": {"eV_against_the_top_on_the_structures_mesh": 0.0, "parting_C5–H8_Å": 1.62, "bonded": "C to 1 Hf (×3); H to 1 Hf"}, "after": {"eV_against_the_top_on_the_structures_mesh": -0.49, "parting_C5–H8_Å": 2.46, "bonded": "C to 1 Hf (×3); H to 2 Hf"}}, "at_the_top": {"bonds_to_the_slab_Å": {"C1–Hf(s)": [2.46], "C4–Hf(s)": [2.28], "C5–Hf(s)": [2.76], "H8–Hf(s)": [2.05]}, "own_bonds_Å": {"C1–H2": 1.1, "C1–H3": 1.1, "C1–C4": 1.44, "C4–C5": 1.43, "C5–H6": 1.1, "C5–H7": 1.1}, "bader_charge_e": -1.32, "bader_charges_e": {"C1": -0.37, "H2": -0.03, "H3": -0.03, "C4": -0.4, "C5": -0.17, "H6": 0.01, "H7": -0.03, "H8": -0.3}, "work_function_eV": {"clean": 2.87, "with_it": 3.39}, "d_band_centre_of_the_bonded_atoms_when_clean_eV": 1.44, "largest_move_of_a_slab_atom_Å": 0.25, "wavenumbers_cm-1": "943i 130 170 200 269 316 441 527 570 684 783 855 940 976 986 1157 1219 1295 1397 1417 2902 2917 2957 2968", "structure_Å": "C1 0.00 0.00 2.35; H2 0.34 0.70 3.13; H3 -1.08 -0.22 2.44; C4 0.84 -1.13 2.04; C5 2.19 -1.09 2.48; H6 2.45 -0.51 3.38; H7 2.78 -2.02 2.42; H8 2.90 0.08 1.62; Hf(s) -0.43 0.83 0.07; Hf(s) 0.53 -2.19 0.04; Hf(s) 3.50 -1.09 0.05"}}, "run_times": ["a search for a fragment's poses with the learned potential PET-MAD (88 atoms): 314 s on 16 vCPUs (Intel Xeon).", "a search for a step's saddles with the learned potential PET-MAD (88 atoms): 1,249 s on 16 vCPUs (AMD EPYC).", "rev-vdW-DF2 search for a saddle and its ends in our DFT code, with the learned potential PET-MAD choosing the steps, 2 runs (88 atoms): 933 to 986 s each on 16 vCPUs (AMD EPYC).", "rev-vdW-DF2 relaxation of a slab in our DFT code (80 atoms): 41 s on 16 vCPUs (AMD EPYC).", "rev-vdW-DF2 single point on a slab in our DFT code, with a search for lower electronic states, 3 runs (80 to 88 atoms): 50 to 1,341 s each on 16 vCPUs (AMD EPYC, Intel Xeon).", "r²SCAN+rVV10 single point on a slab in our DFT code, with a search for lower electronic states, 2 runs (80 to 88 atoms): 185 to 238 s each on 16 vCPUs (AMD EPYC).", "optB88-vdW single point on a slab in our DFT code, with a search for lower electronic states, 2 runs (80 to 88 atoms): 68 to 113 s each on 16 vCPUs (AMD EPYC).", "RPBE single point on a slab in our DFT code, with a search for lower electronic states, 2 runs (80 to 88 atoms): 60 to 94 s each on 16 vCPUs (AMD EPYC, Intel Xeon).", "searches for saddles and their ends with a learned potential, and not DFT (88 atoms): 20 s on one shared H100.", "rev-vdW-DF2 force constants of an adsorbate by finite differences in our DFT code, 2 runs (88 atoms): 448 to 469 s each on 16 vCPUs (AMD EPYC)."]}